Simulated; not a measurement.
{"property": "migration barrier of a dopant or an impurity", "host": "GaSb", "host_structure": "zinc-blende", "guest": "Zn", "defect": "interstitial Zn", "charge": 2, "unpaired_electrons": 0, "choice_of_charge": "A rough first look in r²SCAN tried the charges +2 and 0. This one was taken as the lowest of those over part of the gap. It needn't be the stable one at a given Fermi level.", "definition": "The highest point of the lowest path that was found on which the guest can travel without end in at least one direction, counted from the defect's lowest form (a form is a relaxed local minimum), at a fixed charge and spin. As for diffusion in equilibrium, the path needn't pass through that form, though a guest that starts there has to get out of it first. The guest may take a host atom's site while that atom stays beside it (within 3.3 Å for the lowest form, unless the path has a lower one, and about 4.7 Å on the way, or 0.3 Å more in the larger cell). It leaves out the energy to form the defect, and any trapping at others.", "method": "Plane-wave PAW DFT in our DFT code, on the host's r²SCAN lattice, with the supercell fixed and all atoms free. Forms were relaxed from many starts and joined by climbing-image elastic bands, in r²SCAN at 420 eV, in 64 sites with 2×2×2 k-points. The search then went on from its low forms and hops in 128 sites with one mean-value k-point. In all it took 61 relaxations and 33 bands in r²SCAN. r²SCAN's barrier is from single points on the deciding structures, at 520 eV with 2×2×2 k-points. HSE06's adds to each of those the change from r²SCAN to HSE06 in the 64-site cell, where both relaxed the forms and the bands. HSE06 had no search of its own. The barrier has no spin polarisation. Single points at 420 eV, with the searches' k-points, then tested the lowest form and the highest saddle against r²SCAN's triplet and, if that lay under 2.5 eV above, against a start with opposite spins. Warnings about magnetism can come from those. A charged cell has a uniform background, and no correction, which would nearly cancel in a barrier. There is no zero-point, thermal, spin–orbit or added dispersion term.", "known_errors": "Against measured barriers of interstitials, r²SCAN missed 13 in covalent semiconductors, mostly silicon, by 0.11 eV on average (at worst 0.75 too low); 5 of H, Li and He in TiO₂, SnO₂ and In₂O₃ by 0.42 eV on average (at worst 1.15 too low); and 10 loosely measured ones, most in nitrides, by 0.43 eV on average (at worst 1.15 too low). HSE06 did about as well. None was of a halogen or in HfO₂, ZrO₂ or Al₂O₃, and a measured barrier can include trapping or be along a harder direction. The search can miss a lower form or path. A second one, with other random starts and twice the effort, moved 3 of 97 barriers by over 0.1 eV. VASP, on the same structures, came within 0.02 eV of 18 r²SCAN barriers of closed-shell defects in hosts with a gap, on average, and 0.11 at worst.", "migration_barrier_eV": {"r2SCAN": null, "HSE06": null}, "why_null": {"r2SCAN": "An elastic band at the top of the path is highest at an end that lies above its own form, so that hop's saddle wasn't found.", "HSE06": "An elastic band at the top of the path is highest at an end that lies above its own form, so that hop's saddle wasn't found."}, "path": {"about": "Structures and energies here are r²SCAN's as relaxed, before the final single points, and energies count from form A. A letter stands for all of a form's copies by symmetry, and a hop may be taken either way. Up to five of the lowest forms are listed, with those on the path. Other atoms than those named may lie well off their sites. A hop's end can differ from its form's energy, since with few k-points the copies do, and since nearly alike structures count as one form.", "forms": {"A": {"r2SCAN_energy_eV": 0.0, "is": "Zn between the sites. Nearest to the guest are 4 Sb at 2.72 to 2.73 Å and 6 Ga at 3.12 to 3.16 Å."}, "B": {"r2SCAN_energy_eV": 0.05, "is": "Zn between the sites. Nearest to the guest are 3 Sb at 2.66 Å and 3 Ga at 2.69 to 2.70 Å."}, "C": {"r2SCAN_energy_eV": 0.12, "is": "Zn between the sites. Nearest to the guest are 4 Ga at 2.73 to 2.80 Å and 6 Sb at 3.01 to 3.17 Å."}, "D": {"r2SCAN_energy_eV": 0.13, "is": "Zn on a site of Ga, with a displaced Ga atom 2.6 Å from it. Nearest to the guest are 4 Sb at 2.56 to 2.72 Å and 1 Ga at 2.65 Å."}}, "hops": [{"hop": 1, "between": ["A", "B"], "largest_moves": "Zn by 1.2 Å", "r2SCAN_energies_along_it_eV": [0.0, 0.03, 0.09, 0.11, 0.11]}, {"hop": 2, "between": ["B", "B"], "largest_moves": "Zn by 2.3 Å", "r2SCAN_energies_along_it_eV": [0.12, 0.12, 0.14, 0.12, 0.14, 0.12], "is_the_highest": true}], "a_sequence_of_hops_that_repeats": [1, 2, 1], "at_the_highest_saddle": "Nearest to the guest are 3 Ga at 2.66 to 2.67 Å, 3 Sb at 2.83 to 2.84 Å and 1 Ga at 3.19 Å."}, "r2SCAN_as_relaxed_by_sites_in_the_supercell_eV": {"64": 0.12, "128": 0.14, "64, for the larger cell's form and saddle": 0.12}, "structures": {"about": "The cells are the host's r²SCAN ones. The atoms are those within 4.5 Å of the guest, in Å from it, as r²SCAN relaxed them. The saddle needn't lie beside the lowest form.", "space_group": "F-43m (216)", "conventional_cell_ang": [[6.132, 0.0, 0.0], [0.0, 6.132, 0.0], [0.0, 0.0, 6.132]], "supercell_ang": [[0.0, 12.265, 12.265], [12.265, 0.0, 12.265], [12.265, 12.265, 0.0]], "lowest_form": ["Zn 0.00 0.00 0.00", "Sb 1.59 1.56 1.56", "Sb -1.57 1.55 -1.59", "Sb -1.57 -1.60 1.56", "Sb 1.56 -1.58 -1.59", "Ga 0.01 -0.02 3.12", "Ga 0.01 3.12 -0.02", "Ga -3.13 -0.02 -0.02", "Ga 3.14 -0.02 -0.02", "Ga 0.00 -3.16 -0.01", "Ga 0.00 -0.01 -3.16"], "highest_saddle": ["Zn 0.00 0.00 0.00", "Ga -1.27 1.96 1.28", "Ga -1.27 -1.28 -1.96", "Ga 1.97 -1.27 1.27", "Sb -2.79 0.33 -0.33", "Sb 0.32 -2.80 -0.32", "Sb 0.32 0.32 2.80", "Ga 1.84 1.84 -1.84", "Sb 0.31 0.32 -3.41", "Sb 0.31 3.41 -0.32", "Sb 3.42 0.31 -0.31"]}, "warnings_in_any_run_including_those_set_aside": {"cutoff_below_recommended": "The cutoff of 420 eV is below the recommended 500 eV.", "neb_end_point": "The last end point has a residual force of 0.0519 eV/Å, so the barrier from this end point is underestimated.", "barrier_in_doubt": "The path is highest at an end point, so it has no barrier, to the accuracy of force_tolerance.", "lost_moment": "An atom or the cell lost its initial magnetic moment."}, "run_times": ["a first look at one charge, with several r²SCAN relaxations side by side, in our DFT code (65 atoms): 828 s on 16 vCPUs (AMD EPYC).", "a stretch of the search, which is many r²SCAN relaxations and elastic bands, in our DFT code, 4 runs (65 to 129 atoms): 2,644 to 6,371 s each on 16 vCPUs (AMD EPYC).", "r²SCAN single point, in our DFT code, 2 runs (65 atoms): 76 to 95 s each on 16 vCPUs (AMD EPYC).", "r²SCAN single point, at the higher cutoff and on the finer mesh, in our DFT code, 5 runs (129 atoms): 189 to 259 s each on 16 vCPUs (AMD EPYC).", "relaxations in r²SCAN and then in HSE06, in our DFT code, 3 runs (65 atoms): 381 to 549 s each on 16 vCPUs (AMD EPYC).", "elastic bands in r²SCAN and then in HSE06, with their ends' relaxations, in our DFT code, 2 runs (65 atoms): 825 to 1,378 s each on 32 vCPUs (AMD EPYC).", "HSE06 single point, in our DFT code (65 atoms): 378 s on 16 vCPUs (AMD EPYC).", "r²SCAN single points that test a closed shell against spin-polarised states, in our DFT code (129 atoms): 538 s on 16 vCPUs (AMD EPYC).", "r²SCAN and HSE06 single points that test a closed shell against spin-polarised states, in our DFT code, 2 runs (65 atoms): 2,004 to 2,059 s each on 16 vCPUs (AMD EPYC)."]}